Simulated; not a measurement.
{"formula": "Zr3SnO", "space_group": "Cmcm", "property": "optical response and colour of a metal", "method": {"name": "r²SCAN", "program": "dft", "known_error": "In our tests on 21 metals, its reflectance near 633 nm missed the measured one by 4 percentage points in the median, but by 19 to 28 in copper, TiN and AuAl₂, and in an earlier test by 38 in VN."}, "notes": ["The spectrum is that of independent particles, without local fields or spin–orbit coupling. The free electrons' damping isn't calculated, but taken as 0.1 eV. The transitions between bands are smeared by 0.1 eV, and their lifetimes, which would smooth peaks and dips, are left out.", "A reflectance is a flat surface's at normal incidence, and the colour is that of its mirror reflection in daylight. They and ε are means over polarisations. The film is free-standing and has that mean ε, and the sunlight is AM1.5G. The sphere is far smaller than the wavelength, and a value for a range is a mean over photon energy.", "The lowest plasmon is taken as the first energy at which ε₁ rises through zero with an ε₂ under 2, or under 5 if that zero is sharp. The strongest peak of energy loss can lie far higher. Over 8 eV ε₁ often grazes zero, so the plasmon can be many eV wide, and another zero could have counted. Its energy hasn't been tested against measurement."], "values": {"unscreened_plasma_energy_of_free_electrons_eV": 3.17, "least_unscreened_plasma_energy_over_polarisations_eV": 2.45, "polarisation_of_plasmon_and_onset": "along c", "lowest_plasmon_eV": 16.4, "interband_onset_eV": null, "reflectance_percent": {"450 nm": 47, "550 nm": 51, "633 nm": 51, "650 nm": 51}, "permittivity_at_633_nm": {"ε1": 2.0, "ε2": 19}, "interband_ε2": {"0.5 eV": 63, "0.75 eV": 39, "1 eV": 31, "1.25 eV": 26, "1.5 eV": 22, "2 eV": 19, "3 eV": 12, "5 eV": 7.3}, "colour_CIELAB": {"L*": 77, "a*": -1, "b*": 4, "C*": 4}, "sunlight_absorbed_by_an_opaque_piece_percent": 45, "daylight_through_a_10_nm_film_percent": 25, "width_of_hyperbolic_range_eV": 0.0, "absorption_of_a_small_sphere_in_water_um2_per_um3": {"400 to 700 nm": 16, "700 to 1350 nm": 5.8}, "mean_interband_ε2_from_800_to_2500_nm": 34}, "structure": {"cell": {"a": 3.552, "b": 11.428, "c": 8.974}, "sites": [["Zr", "4c", 0, 0.0434, 0.25], ["Zr", "8f", 0, 0.3706, 0.0428], ["Sn", "4c", 0, 0.7483, 0.25], ["O", "4a", 0, 0, 0]], "relaxed_in": "r²SCAN", "starting_structure": "a calculated one from the Alexandria database"}, "ground_state": {"method": "r²SCAN", "program": "dft", "energy_above_hull_meV_per_atom": 98, "magnetic_order": "none"}, "notes_on_the_results": {"notes": ["The free electrons' plasma energy is 3.17 eV (3.4 along a, 2.5 along b and 3.6 along c). The plasmon is given for light polarised along c, where the crystal conducts best. That polarisation's ε₁ first rises through zero at 1.45 eV, but with an ε₂ of 19 that is too damped to count as a plasmon. The lowest zero that is sharp, or has little loss, is the plasmon at 16.40 eV.", "For light polarised along c, the ε₂ of the transitions between bands is already over 1 at 0.3 eV, the lowest energy that is looked at, so no onset is given. A clear window, in which it stays under 1 just above the plasmon, is looked for only where the plasmon lies under 5 eV.", "At 633 nm, depending on the polarisation, it reflects 50% along a, 55% along b and 49% along c, a contrast of 6 points.", "The absorption of a small sphere of it in water has no strong, clear peak between 0.5 and 5 eV, but rises to 56 μm² per μm³ by 5 eV. The sphere's plasmon needs ε₁ near −3.5 and a small ε₂.", "From 2.06 eV to 3.57 eV, ε₁ is negative for one polarisation and positive for another, and that is the widest of several such stretches. But to count as hyperbolic it has to be larger in size than ε₂ in both, and no such range is 0.05 eV wide. Within that stretch it comes nearest at 2.68 eV, where ε is −2.0 + 14i along a, −2.0 + 13i along b and 2.1 + 13i along c."]}, "run_times": {"this_property": ["r²SCAN single point with independent-particle optics (10 atoms, 320 k-points, 84 empty bands): 25 min on 4 vCPUs (AMD EPYC)."]}}